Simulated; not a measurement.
{"formula": "CuFe2S3", "space_group": "Pnma", "property": "relaxed structure and ground state", "method": {"name": "vdW-DF2", "program": "VASP 6.6.1", "in_general": "The crystal is relaxed with density functional theory in VASP, a plane-wave PAW code, using vdW-DF2, a nonlocal van der Waals functional, with spin. DFT starts from a learned potential's guess (PET-MAD or PET-OMat) where that lies near the starting structure, and from the starting structure too where the guess goes far. A few collinear magnetic orders are tried wherever a moment survives, and the relaxation keeps the starting symmetry unless such an order lowers it. All this is at 0 K, for perfectly ordered crystals, without zero-point energy, spin–orbit coupling or a Hubbard U. VASP gives the energies, forces and stresses, and our own optimiser moves the atoms and the cell, with the stress corrected for the finite cutoff.", "caveats": ["This functional's exchange is a GGA's, which makes a magnetic insulator's gap far too narrow, or closes it. In our test rev-vdW-DF2 gave NiCl₂ 1.0 eV, where HSE06 gave 4.2."]}, "notes": ["This functional's exchange is a GGA's, which makes a magnetic insulator's gap far too narrow, or closes it. In our test rev-vdW-DF2 gave NiCl₂ 1.0 eV, where HSE06 gave 4.2."], "structure": {"cell": {"a": 6.408, "b": 11.328, "c": 6.569}, "sites": [["Cu", "4c", 0.1219, 0.25, 0.0819], ["Fe", "8d", 0.1355, 0.0854, 0.5832], ["S", "4c", 0.2541, 0.25, 0.4167], ["S", "8d", 0.2282, 0.5834, 0.404]], "relaxed_in": "vdW-DF2", "starting_structure": "a measured one from the Crystallography Open Database", "before_relaxation": {"space_group": "Pnma", "cell": {"a": 6.22, "b": 11.1, "c": 6.46}, "sites": [["Cu", "4c", 0.1227, 0.25, 0.0836], ["Fe", "8d", 0.1366, 0.0871, 0.5852], ["S", "4c", 0.2577, 0.25, 0.4143], ["S", "8d", 0.233, 0.5846, 0.4116]]}}, "values": {"volume_Å3_per_atom": 19.87, "density_g_per_cm3": 3.78, "formation_energy_eV_per_atom": -0.52, "band_gap_eV": 0.36, "least_direct_gap_eV": 0.38, "magnetic_order": "antiferromagnetic", "net_spin_moment_μB_per_formula_unit": 0.0, "largest_atomic_spin_moment_μB": 2.91}, "measured": ["Measured at an unlisted temperature: a = 6.220 Å, b = 11.100 Å and c = 6.460 Å (McCammon et al., American Mineralogist 77, 937, 1992; COD 9001495). The relaxed volume is 6.9% larger. In the measured cell, the relaxed fractional coordinates put every atom within 0.06 Å of its measured place."], "notes_on_the_results": {"notes": ["Relaxed CuFe₂S₃: space group Pnma, 24 atoms in the primitive cell, 19.87 Å³ per atom, 3.78 g/cm³", "Neighbours: Cu has 4 S (2 at 2.36 and 2 at 2.42 Å) [CuS₄ tetrahedron, angles 103 to 114°]. Fe has 4 S at 2.28 to 2.33 Å and 1 Fe at 2.82 Å [FeS₄ tetrahedron]. S1 has 2 Fe at 2.29 Å and 2 Cu at 2.36 Å. S2 has 3 Fe (1 at 2.28, 1 at 2.32 and 1 at 2.33 Å) and 1 Cu at 2.42 Å. The shortest Cu–Fe distance is 3.77 Å and Cu–Cu 3.89 Å.", "Formation energy: −0.520 eV per atom, from fcc Cu (space group Fm-3m), ferromagnetic bcc Fe (space group Im-3m) and orthorhombic S₈ (space group Fddd).", "Magnetism: antiferromagnetic, with no net moment. Spins are parallel out to 2.82 Å, and opposed in all of the Fe–Fe pairs at 3.73 Å and in all at 3.88 Å. The moments within atomic spheres, whose radii are about 0.4 of each atom's shortest bond and so grow with it, are Fe ±2.91, S2 ±0.03 μB.", "This is the lowest state found from 42 collinear starts. On one structure close to the final one, rougher runs with fewer k-points give the states these energies in meV per Fe, by the share of Fe–Fe pairs that are opposed: this order (none at 2.82 Å, all at 3.73 Å and all at 3.88 Å), −416; none at 2.82 Å, none at 3.73 Å and all at 3.88 Å, −319; all at 2.82 Å, all at 3.73 Å and none at 3.88 Å, −288; all at 2.82 Å, all at 3.73 Å and half at 3.88 Å, −279; parallel, 0. With each relaxed and with the full k-points, this state lies 386 meV per Fe below parallel spins. The list leaves out further states, from −182 up. In the list, the states at −288, −279 and 0 are metals.", "Band gap (vdW-DF2): 0.36 eV, indirect, from a point near k = (0, 0.11, 0.33) to a point near k = (0.32, 0.08, 0.14). The least direct gap is 0.38 eV, at the zone-boundary point k = (0, 0.5, 0.5). Here k is in the reciprocal axes of the conventional cell."]}, "run_times": {"this_calculation": ["VASP, vdW-DF2 single point, 49 runs: from 3.8 min (24 atoms, 75 k-points, spin-polarised, light settings) to 37 min (48 atoms, 32 k-points, spin-polarised, light settings) on 32 vCPUs, summing to 10 h.", "The learned potential PET-OMat, finite-difference Hessian to precondition DFT's relaxation, 4 runs (24 atoms): 8 to 22 s each on 4 vCPUs (AMD EPYC), summing to 48 s.", "VASP, vdW-DF2 relaxation, 4 runs (24 atoms, spin-polarised, 5 steps): from 24 min to 43 min (both of those: 48 k-points) on 32 vCPUs, summing to 2.0 h.", "VASP, vdW-DF2 single point with band energies (24 atoms, 48 k-points, bands at 209 k-points, spin-polarised): 67 min on 32 vCPUs (Intel Xeon).", "Together these used 425 vCPU-hours."]}}